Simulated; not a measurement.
{"reaction": "ScCp3 + NH3 → ScCp2(NH2) + CpH", "what": "Exchange of Cp in tris(cyclopentadienyl)scandium with NH3, in the gas", "ligands": {"Cp": "cyclopentadienyl", "NH2": "amido"}, "about": "Each species is calculated as one uncharged molecule in vacuum, in its lowest form found, whatever its form in a real solid, liquid or vapour. Molecules are chosen to fill series, and some have never been made.", "series": ["Exchange of Cp in MCp3 with NH3, in the gas", "Exchange of X in ScX3 with NH3, in the gas", "Exchange of Cp in ScCp3 with a co-reactant, in the gas"], "method": {"program": "The DFT code, in Gaussian basis sets, with all electrons and scalar relativity (X2C).", "structures": "Shapes, conformers and spins were searched with the learned potential OrbMol-v2. The lowest few of each spin were then relaxed in PBE0-D3(BJ), which also gave the harmonic vibrations. That used x2c-TZVPPall on C and H, and the energies' basis on other atoms.", "energies": "Single points on those structures, each with a search for lower electronic states, in x2c-TZVPPall (quadruple zeta from K on) with added diffuse functions, and with no counterpoise correction. Open shells are unrestricted, and so is a singlet where that lowers it. Each species has the spin that is lowest in ωB97M-V, which is the main method. ωB97M(2) is a double hybrid.", "CCSD(T)": "On restricted Hartree–Fock orbitals, in x2c-TZVPPall, plus MP2's change on going to x2c-QZVPPall with added diffuse functions. Hf to Hg instead have cc-pwCVTZ-PP and cc-pwCVQZ-PP, with core potentials. The valence is correlated, with any shells just under it, and the rest is frozen. It isn't extrapolated to a complete basis.", "thermal_terms": "An ideal gas at 1 bar, of rigid rotors with PBE0-D3(BJ)'s unscaled harmonic vibrations. The entropy of modes under about 100 cm⁻¹ is damped by Grimme's formula. Only one conformer counts, so entropies and free energies of floppy molecules are rough. All the methods share these terms, and the spin–orbit shift.", "charges_and_bond_orders": "Intrinsic charges and spin populations come from the DFT code's own form of intrinsic atomic orbitals, and bond orders are Wiberg–Mayer indices in similar orbitals.", "spin_orbit_coupling": "Only degenerate radicals' first-order lowering is counted, from their PBE0 orbitals, or for a free atom from the DFT code's built-in PBE atom."}, "check_against_measurements": "This reaction counts as unchecked, as the check had too few cases like it. On 30 measured exchange enthalpies (nearly all the mean, per ligand, of replacing all of a centre's halides, methyls or hydrides with HF or water), ωB97M-V is off by a mean of 5 kJ/mol (11%), and passes the marks that were set beforehand.", "check_of_the_search": "Of 139 random reactions that were searched again, with 2.5 times the effort and other random starts, 0 of 263 species and 2 of 32 saddles came out over 4 kJ/mol lower. The largest fall in a barrier was 41 kJ/mol (13%). The reaction enthalpies moved by a mean of 0.1 kJ/mol (0.04%). That leaves out 1 whose repeat hadn't ended.", "products_less_reactants": {"enthalpy_at_298_K_kJ_per_mol": {"ωB97M-V": 16.3, "PBE0-D3(BJ)": 17.4, "r²SCAN-D4": 15.4, "ωB97M(2)": 20.2, "CCSD(T)": 13.7}, "agreement": "The 5 values agree on its sign. They span 6 kJ/mol, or 40% of ωB97M-V's.", "its_parts_kJ_per_mol": {"ωB97M-V electronic energy": 22.0, "spin–orbit shift": 0.0, "PBE0-D3(BJ) zero-point energy": -2.5, "heating to 298 K": -3.2}, "PBE0-D3(BJ)_entropy_at_298_K_J_per_mol_K": 50, "ωB97M-V_Gibbs_energy_at_1_bar_kJ_per_mol": {"298 K": 1, "500 K": -9, "700 K": -19}, "D3(BJ)_dispersion's_part_of_PBE0's_value_kJ_per_mol": 17.7}, "barrier": {"path": "One step, in the reactant's spin, in which one molecule of the co-reactant binds to the centre, and passes a hydrogen to the leaving ligand's donor atom. No other mechanism was searched, and one may be faster. Any complex of the two reactants isn't calculated here. Where a Lewis acid meets a base such as NH3 or H2O, the barrier from their complex can be higher by 100 kJ/mol or more.", "search": "It's the lowest found in 32 tries with the learned potential OrbMol-v2, refined in PBE0-D3(BJ). Only the potential's own saddle, which lies close by, was followed downhill to both sides.", "check_against_measurements": "This kind of step is unchecked, as the check had no such case. A check on 9 measured activation energies (of β-hydride elimination from alkyls of B, Al and Ga, and of the decay of SiH4, Si2H6 and GeH4) missed its marks, as only 5 gave a saddle in PBE0. With ωB97M-V added for such saddles, 9 of the same cases give one, and ωB97M-V is off by a mean of 10 kJ/mol (6.3%), and most on Si2H6, whose saddle lies under its products. Its changes between like molecules are 83% off, and too few are clear for a verdict.", "from_the_separate_reactants_to_the_saddle_without_tunnelling": {"enthalpy_at_298_K_kJ_per_mol": {"ωB97M-V": 29.2, "PBE0-D3(BJ)": 16.0, "r²SCAN-D4": 10.7, "ωB97M(2)": 32.4, "CCSD(T)": 27.2}, "agreement": "The 5 values agree on its sign. They span 22 kJ/mol, or 74% of ωB97M-V's.", "its_parts_kJ_per_mol": {"ωB97M-V electronic energy": 41.0, "spin–orbit shift": 0.0, "PBE0-D3(BJ) zero-point energy": -6.9, "heating to 298 K": -4.9}, "PBE0-D3(BJ)_entropy_at_298_K_J_per_mol_K": -142, "ωB97M-V_Gibbs_energy_at_1_bar_kJ_per_mol": {"298 K": 72, "500 K": 102, "700 K": 131}, "D3(BJ)_dispersion's_part_of_PBE0's_value_kJ_per_mol": -14.6}, "saddle_in_PBE0-D3(BJ)": {"imaginary_wavenumber_cm⁻¹": 886, "breaking": [{"bond": "N–H", "length_Å": 1.523, "order": 0.31}, {"bond": "Sc–C", "length_Å": 3.704, "order": 0.02}], "forming": [{"bond": "C–H", "length_Å": 1.281, "order": 0.51}, {"bond": "Sc–N", "length_Å": 2.111, "order": 0.67}], "moving_hydrogen's_intrinsic_charge_e": 0.26, "centre's_intrinsic_charge_e": 1.3, "atoms_Å": "Sc 0.000 0.000 0.000; C 0.468 0.085 2.452; C 1.039 1.244 1.893; C -0.004 2.050 1.400; C -1.224 1.389 1.656; C -0.930 0.177 2.308; H 1.009 -0.737 2.894; H 2.093 1.472 1.841; H 0.109 3.012 0.925; H -2.209 1.754 1.409; H -1.654 -0.554 2.635; C 0.742 -3.576 0.620; C 0.341 -3.891 -0.741; C -0.836 -3.258 -1.003; C -1.283 -2.602 0.201; C -0.386 -2.886 1.204; H 1.407 -4.202 1.203; H 0.946 -4.434 -1.453; H -1.346 -3.227 -1.955; H -2.225 -2.078 0.321; H -0.459 -2.582 2.237; C -0.227 1.759 -1.734; C 0.610 0.768 -2.281; C -0.151 -0.405 -2.446; C -1.464 -0.134 -2.009; C -1.513 1.201 -1.570; H 0.060 2.772 -1.501; H 1.657 0.883 -2.516; H 0.210 -1.352 -2.813; H -2.288 -0.831 -2.010; H -2.381 1.711 -1.182; N 1.806 -1.091 -0.066; H 1.363 -2.489 0.347; H 2.268 -1.246 -0.953; H 2.536 -0.912 0.612"}}, "rates": {"method": "Transition-state theory for this one path, with no tunnelling or recrossing, for a free precursor molecule in 100 Pa of the co-reactant. It's capped where the step or its reverse would outrun the collisions of hard spheres 5 Å across. Where the two bind by over about 90 kJ/mol, most of the precursor can be held as their complex, and reacts more slowly than this. It's the forward rate alone, in the high-pressure limit, so a small molecule at a reactor's pressure can be far slower, and a surface far faster. The rates aren't checked against measurements, and an error of 10 kJ/mol changes one 8-fold at 300 °C. The methods share their entropies, whose error can be tenfold too, and isn't in the spread.", "200 °C": {"log10_of_the_rate_per_s": {"ωB97M-V": -0.8, "PBE0-D3(BJ)": 0.7, "r²SCAN-D4": 1.3, "ωB97M(2)": -1.1, "CCSD(T)": -0.6}, "spread_across_methods_in_powers_of_ten": 2.4, "in_ωB97M-V": {"set_by": "the saddle", "ΔH_kJ_per_mol": 30, "log10_of_the_prefactor_of_exp(−ΔH/RT)_per_s": 2.5}}, "300 °C": {"log10_of_the_rate_per_s": {"ωB97M-V": -0.2, "PBE0-D3(BJ)": 1.0, "r²SCAN-D4": 1.5, "ωB97M(2)": -0.5, "CCSD(T)": 0.0}, "spread_across_methods_in_powers_of_ten": 2.0, "in_ωB97M-V": {"set_by": "the saddle", "ΔH_kJ_per_mol": 31, "log10_of_the_prefactor_of_exp(−ΔH/RT)_per_s": 2.6}}, "400 °C": {"log10_of_the_rate_per_s": {"ωB97M-V": 0.3, "PBE0-D3(BJ)": 1.3, "r²SCAN-D4": 1.7, "ωB97M(2)": 0.0, "CCSD(T)": 0.4}, "spread_across_methods_in_powers_of_ten": 1.7, "in_ωB97M-V": {"set_by": "the saddle", "ΔH_kJ_per_mol": 32, "log10_of_the_prefactor_of_exp(−ΔH/RT)_per_s": 2.8}}}, "species": [{"species": "ScCp3", "name": "tris(cyclopentadienyl)scandium", "formula": "C15H15Sc", "spin": "singlet", "starts_relaxed": {"by the learned potential": 32, "by DFT, until clearly higher": 1}, "in_PBE0-D3(BJ)": {"bonds_to_the_centre": [{"ligand": "Cp", "count": 3, "binds": "by 5 of its 5 possible donor atoms", "distances_Å": {"Sc–C": [2.517, 2.517, 2.569, 2.569, 2.638]}, "sum_of_those_bonds'_orders": 0.98, "ligand's_intrinsic_charge_e": -0.44}], "angles_degrees": {"Cp–Sc–Cp": [120]}, "centre's_charge_e": {"intrinsic": 1.33, "Bader": 1.83}, "dipole_moment_D": 0.0, "highest_filled_level_eV": -5.31, "orbital_gap_eV": 3.8, "zero_point_energy_kJ_per_mol": 664.6, "entropy_at_298_K_J_per_mol_K": 475, "strongest_harmonic_infrared_bands_[cm⁻¹,km/mol]": [[308, 135], [808, 490], [818, 105], [930, 18], [1045, 78]], "atoms_Å": "Sc 0.000 0.000 0.000; C 0.573 0.477 2.404; C 1.081 1.593 1.701; C -0.010 2.336 1.226; C -1.188 1.654 1.567; C -0.828 0.514 2.320; H 1.165 -0.263 2.918; H 2.124 1.851 1.591; H 0.049 3.241 0.644; H -2.195 1.967 1.334; H -1.515 -0.192 2.758; C 1.041 -2.256 0.654; C 0.687 -2.315 -0.714; C -0.713 -2.279 -0.800; C -1.227 -2.198 0.514; C -0.144 -2.229 1.405; H 2.046 -2.275 1.049; H 1.378 -2.385 -1.538; H -1.301 -2.315 -1.702; H -2.273 -2.164 0.784; H -0.208 -2.176 2.479; C 0.843 1.783 -1.565; C 1.283 0.574 -2.150; C 0.156 -0.109 -2.631; C -0.985 0.631 -2.287; C -0.558 1.818 -1.649; H 1.479 2.542 -1.140; H 2.311 0.256 -2.249; H 0.162 -1.067 -3.124; H -2.008 0.364 -2.509; H -1.201 2.609 -1.300"}}, {"species": "NH3", "name": "ammonia", "formula": "H3N", "smiles": "N", "spin": "singlet"}, {"species": "ScCp2(NH2)", "name": "amidobis(cyclopentadienyl)scandium", "formula": "C10H12NSc", "spin": "singlet", "starts_relaxed": {"by the learned potential": 32, "by DFT, until clearly higher": 2}, "in_PBE0-D3(BJ)": {"bonds_to_the_centre": [{"ligand": "Cp", "count": 2, "binds": "by 5 of its 5 possible donor atoms", "distances_Å": {"Sc–C": [2.47, 2.471, 2.471, 2.472, 2.485]}, "sum_of_those_bonds'_orders": 0.99, "ligand's_intrinsic_charge_e": -0.45}, {"ligand": "NH2", "count": 1, "distances_Å": {"Sc–N": 2.002}, "bond_order": 0.98, "relaxed_force_constant_N_per_m": 258, "ligand's_intrinsic_charge_e": -0.4}], "angles_degrees": {"Cp–Sc–Cp": [139], "Cp–Sc–N": [111]}, "centre's_charge_e": {"intrinsic": 1.3, "Bader": 1.86}, "dipole_moment_D": 0.2, "highest_filled_level_eV": -6.5, "orbital_gap_eV": 5.38, "zero_point_energy_kJ_per_mol": 508.9, "entropy_at_298_K_J_per_mol_K": 444, "strongest_harmonic_infrared_bands_[cm⁻¹,km/mol]": [[518, 108], [614, 87], [800, 365], [1042, 66], [1551, 58]], "atoms_Å": "Sc 0.000 0.000 0.000; C -1.473 0.827 -1.803; C -0.241 1.490 -1.956; C -0.053 2.326 -0.833; C -1.177 2.189 0.005; C -2.049 1.253 -0.585; H -1.896 0.106 -2.486; H 0.448 1.367 -2.778; H 0.795 2.971 -0.657; H -1.336 2.703 0.940; H -3.000 0.932 -0.185; C 0.432 -1.698 1.745; C 1.615 -0.949 1.608; C 1.348 0.371 2.034; C 0.002 0.431 2.447; C -0.569 -0.843 2.256; H 0.304 -2.738 1.487; H 2.557 -1.315 1.228; H 2.056 1.187 2.057; H -0.505 1.301 2.833; H -1.589 -1.120 2.479; N 0.599 -1.402 -1.297; H 1.096 -2.252 -1.072; H 0.459 -1.389 -2.297"}}, {"species": "CpH", "name": "cyclopentadiene", "formula": "C5H6", "smiles": "C1=CCC=C1", "spin": "singlet"}], "run_times": ["search over shapes, conformers and spins, with the learned potential OrbMol-v2, 4 runs (4 to 31 atoms): 11 to 252 s each on 4 vCPUs (AMD EPYC, Intel Xeon).", "PBE0-D3(BJ) relaxations and vibrations, in the DFT code, 2 runs (24 to 31 atoms): 197 to 210 s each on 16 vCPUs (AMD EPYC).", "single points in four functionals, with PBE0's charges and bond orders, in the DFT code, 3 runs (24 to 35 atoms): 89 to 208 s each on 16 vCPUs (AMD EPYC).", "PBE0-D3(BJ) relaxations and vibrations, in the DFT code, 2 runs (4 to 11 atoms): 7 to 23 s each on 4 vCPUs (AMD EPYC).", "single points in four functionals, with PBE0's charges and bond orders, in the DFT code, 2 runs (4 to 11 atoms): 15 to 40 s each on 4 vCPUs (AMD EPYC).", "CCSD(T) in a triple-zeta basis, and MP2 in a quadruple-zeta one, in the DFT code, 2 runs (31 to 35 atoms): 113 to 139 s each on one H100.", "CCSD(T) in a triple-zeta basis, and MP2 in a quadruple-zeta one, in the DFT code (4 atoms): 3 s on 4 vCPUs (AMD EPYC).", "CCSD(T) in a triple-zeta basis, and MP2 in a quadruple-zeta one, in the DFT code (24 atoms): 32 s on one H200.", "CCSD(T) in a triple-zeta basis, and MP2 in a quadruple-zeta one, in the DFT code (11 atoms): 24 s on 8 vCPUs (AMD EPYC).", "search for the saddle point, with the learned potential OrbMol-v2 (35 atoms): 1,567 s on 4 vCPUs (AMD EPYC).", "PBE0-D3(BJ) saddle search and vibrations, in the DFT code (35 atoms): 222 s on 16 vCPUs (AMD EPYC)."]}